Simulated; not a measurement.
{"formula": "Cu2MgSiTeSe3", "space_group": "Cm", "property": "point defect", "of": {"defect": "Se on Te's site"}, "method": {"name": "r²SCAN supercell at one k-point, searched from several starting structures in PBEsol, corrected for its size, and set against HSE06's band edges", "program": "VASP 6.6.1, with our DFT code for the band edges and the permittivity, and pydefect 0.10.1 for the correction"}, "notes": ["Charges from +2 to −2 were calculated, in a supercell of 48 atoms whose images lie 10.7 Å apart. There, at one mean-value k-point, away from Γ, VASP relaxed 17 defect structures with PBEsol, and then, with r²SCAN, the best at each charge that the defect held. A relaxation stops, often at its first step in the second functional, once it is predicted to gain under 4 meV more in the first or 8 meV in the second, and that gain is counted. One that runs out of steps may have up to 50 meV left. The size correction (after Kumagai and Oba) uses a static permittivity of 9.5 to 10.0 by axis.", "An electron that might trap itself beside it wasn't sought. Only the nearest neighbours are listed, so longer bonds may be left out.", "The remaining notes are on the crystal's structure and ground state.", "r²SCAN puts Cu's and Ag's filled d levels too high, so such a compound's gap is typically 0.6 to 1.1 eV too narrow, and can close."], "caution": "Some of these results are doubtful; see the notes after them.", "structure": {"cell": {"a": 8.221, "b": 8.182, "c": 6.846, "beta": 125.95}, "sites": [["Cu", "4b", 0, 0.2374, 0], ["Mg", "2a", 0.4959, 0, 0.4671], ["Si", "2a", 0.9797, 0, 0.4823], ["Te", "2a", 0.3571, 0, 0.7535], ["Se", "2a", 0.885, 0, 0.7397], ["Se", "4b", 0.3611, 0.2746, 0.2292]], "relaxed_in": "r²SCAN", "starting_structure": "a calculated one from the Open Quantum Materials Database"}, "values": {"host_band_gap_eV": 1.78, "stable_charges": [0], "transition_levels": [], "formation_energy_with_fermi_level_at_valence_band_top_eV": {"0": -0.18, "-2": 4.23}, "formation_energy_with_fermi_level_in_mid_gap_eV": -0.18, "growth_for_these_energies": {"favours_the_defect": "most", "chemical_potentials_from_elements_at_0_K_eV": {"Se": -0.62, "Te": -0.19}, "in_equilibrium_with": ["the phases into which the crystal would decompose, in its place", "solid Cu₄Si from our own calculations", "solid Cu₇Te₄ from OQMD", "solid Cu₃SiSe₄ from OQMD", "solid SiSe₂ (structure by analogy)"]}}, "ground_state": {"method": "r²SCAN", "program": "our DFT code", "energy_above_hull_meV_per_atom": 49, "magnetic_order": "none"}, "notes_on_the_results": {"notes": ["Its formation energy is below zero at every Fermi level, so either the crystal takes up this defect in bulk, or a competing phase that would limit it isn't listed.", "Aligned by the mean electrostatic potential, HSE06's valence-band top lies 0.58 eV below r²SCAN's, and its conduction-band bottom 0.08 eV above r²SCAN's, whose gap is 1.12 eV with the supercell's settings. These values leave out spin–orbit coupling, which narrows the ground state's gap by 0.04 eV. Unless it is said below, a deep level stays put while those edges move, so its depth changes by that edge's shift.", "The defect is neutral at every Fermi level, with no level in the gap. No negative state was found to be stable in the gap (though the crossing (0/−2) lies only 0.43 eV inside the conduction band).", "At a charge of 0, it has 1 Si at 2.32 Å, 2 Cu at 2.44 Å and 1 Mg at 2.62 Å, where Te had 1 Si at 2.51 Å, 2 Cu at 2.55 Å and 1 Mg at 2.79 Å.", "These energies put the crystal 49 meV per atom above its competing phases of other formulas, so it is taken as level with them, which narrows the chemical potentials' range or fixes them."], "on_the_method": {"known_error": "This sort of defect wasn't checked systematically, but donors' levels deeper than 0.1 eV were 0.4 eV from measured ones on average, and anion vacancies' 0.6 eV; formation energies were 0.5 eV off for Schottky and Frenkel pairs, nearly all in halides, and a like calculation of neutral oxygen vacancies was 0.8 eV off."}}, "run_times": {"this_property": ["Our DFT code, r²SCAN single point (8 atoms, 60 k-points): 10 s on 4 vCPUs (AMD EPYC).", "Our DFT code, HSE06 single point with band energies (8 atoms, 75 k-points, bands at 4 k-points): 1.7 min on 16 vCPUs (AMD EPYC).", "Our DFT code, r²SCAN single point with band energies (8 atoms, 5×5×5 k-mesh, bands at 4 k-points): 16 s on 4 vCPUs (AMD EPYC).", "Our DFT code, r²SCAN DFPT Γ-point phonons, permittivity and Born charges with their ground state (8 atoms, 128 k-points, 432-point k-mesh for the density and further k-points of its own for the field's response): 2.3 min on 16 vCPUs (AMD EPYC).", "pydefect, finite-size charge corrections, 14 runs: 2 to 5 s each on 4 vCPUs, summing to 45 s.", "Its runs, timed or not, include those on the perfect crystal, and any on an element, but not those behind its hull of competing phases."]}}